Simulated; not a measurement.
{"formula": "KPdPS4", "space_group": "P4_2/mnm", "property": "surface energy and band edges", "of": {"face": "(1 0 2)", "termination": "half a plane of P, with S at 0.09 Å beneath it as cut"}, "method": {"name": "r²SCAN+rVV10 on a slab, with HSE06 for the band edges that are marked so", "program": "dft", "known_error": "In our tests on ten faces, ionisation energies were on average 0.4 eV off in HSE06 and 0.8 in r²SCAN, and up to 1.1 and 1.7 too low (MgO), and seven faces' affinities 0.3 and 0.4 eV off on average, and up to 0.9 and 1.2; the surface energy is untested."}, "notes": ["The band edges are the crystal's own, and leave out the face's states in the gap.", "The cut leaves half of one plane on each side, and a face that ends in a whole plane can have very different values.", "The slab is bare and stoichiometric. A learned potential (PET-OMat) chose its cut and starting positions, from which r²SCAN+rVV10 relaxed it, with its middle held. A reconstruction may have been missed.", "The remaining notes are on the crystal's structure and ground state.", "A real form can lie above another if it is made at high pressure or temperature. DFT can also misrank two forms, as r²SCAN puts rutile above anatase, and hcp Co above bcc.", "The gap in r²SCAN+rVV10 is typically 20 to 30% too narrow, by our tests."], "caution": "Some of these results are doubtful; see the notes after them.", "structure": {"cell": {"a": 8.573, "c": 10.378}, "sites": [["K", "4d", 0, 0.5, 0.25], ["Pd", "2a", 0, 0, 0], ["Pd", "2b", 0, 0, 0.5], ["P", "4f", 0.2492, 0.2492, 0], ["S", "8i", 0.2288, 0.4873, 0], ["S", "8j", 0.1426, 0.1426, 0.1524]], "relaxed_in": "r²SCAN+rVV10", "starting_structure": "a calculated one from the Materials Project", "slab": {"atoms": 140, "thickness_A": 22.2, "surface_cell": {"a": 8.57, "b": 20.04, "gamma": 90.0}}}, "values": {"surface_energy_J_per_m2": 0.47, "ionisation_energy_eV": 5.5, "electron_affinity_eV": 3.85, "ionisation_energy_hse06_eV": 6.14, "electron_affinity_hse06_eV": 3.5, "gap_at_face_eV": 0.18, "filled_surface_states_above_valence_top_eV": 0.8, "empty_surface_states_below_conduction_bottom_eV": 0.67, "tensile_surface_stress_averaged_over_directions_N_per_m": 0.3, "outer_atoms_move_out_from_slab_middle_A": {"P": -0.48}}, "ground_state": {"method": "r²SCAN+rVV10", "program": "dft", "energy_above_hull_meV_per_atom": 8, "magnetic_order": "none"}, "notes_on_the_results": {"notes": ["Relaxing forms new S–S bonds of 2.02 Å.", "It moves S atoms by up to 2.8 Å, so the values are of a face that has rearranged, and may no longer end as it was cut.", "The face's states suggest that broken P–S bonds are left dangling, and a face that rebonds can have a far lower energy and other band edges.", "The cut breaks 7.0 K–S (3.25 to 3.45 Å), 2.3 Pd–S (2.33 to 2.34 Å) and 2.3 P–S (2.04 to 2.05 Å) bonds per nm², for the two new faces together.", "Another cut of this face, which the learned potential puts about as low or lower, wasn't calculated to the end or failed a check.", "The remaining notes are on the crystal's structure and ground state.", "The crystal lies 8 meV per atom above another structure of this formula, one from OQMD in space group I4/mcm."]}, "run_times": {"this_property": ["The learned potential PET-OMat, first guess at the structure, which DFT may not use (28 atoms): 8 s on 4 vCPUs (AMD EPYC).", "The learned potential PET-OMat, screening and relaxations of candidate slabs, 3 runs (at most 128 atoms): from 80 s (1 face) to 7.3 min (12 faces) on 16 vCPUs, summing to 11 min.", "r²SCAN+rVV10 relaxation in a fixed cell, 12 runs (cell with vacuum): from 11 s (28 atoms, 4 k-points, 5 steps) to 9.0 min (140 atoms, 10 k-points, 6 steps) on 16 vCPUs, summing to 33 min.", "r²SCAN+rVV10 single point, 15 runs: from 16 s (28 atoms, 9 k-points, cell with vacuum) to 10 min (140 atoms, 21 k-points, cell with vacuum) on 16 vCPUs, summing to 34 min.", "r²SCAN+rVV10 single point, 2 runs (28 atoms): 27 s (3×3×3 k-mesh) and 34 s (4 k-points, cell with vacuum) on 4 vCPUs (Intel Xeon).", "r²SCAN+rVV10 single point with band energies, 4 runs (cell with vacuum): from 79 s (56 atoms, 9 k-points, bands at 16 k-points) to 16 min (140 atoms, 21 k-points, bands at 10 k-points) on 16 vCPUs (Intel Xeon), summing to 34 min.", "r²SCAN+rVV10 single point with band energies, 2 runs (28 atoms, bands at 1 k-point): 26 s (8 k-points) and 46 s (3×3×3 k-mesh) on 4 vCPUs (Intel Xeon).", "HSE06 single point with band energies (28 atoms, 3×3×3 k-mesh, bands at 2 k-points): 54 s on 32 vCPUs (Intel Xeon).", "HSE06 single point, 4 runs (cell with vacuum): from 51 s (28 atoms, 4 k-points) to 9.2 min (84 atoms, 4 k-points) on 16 vCPUs, summing to 24 min.", "Together these used 37 vCPU-hours.", "These runs were for 5 cuts of its faces together."]}}